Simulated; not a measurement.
{"film": "Rh", "face": "Rh(111)", "precursor": "Rh(CH2CHCH2)(CO)2", "co_reactants": ["(CH3)3CNH2"], "about": "A calculated cycle of thermal atomic layer deposition (ALD), in growth on one face of the film itself, so it says nothing of nucleation on another material. Its values are calculated, and use a measurement only where they say so. The precursor and the process may never have been tried, and volatility wasn't calculated. * marks an adsorbed species, (g) a gas and (s) a solid. Formulas show which atoms are joined, and no multiple bonds.", "caveat": "In rev-vdW-DF2's tests of this slab with Cl, CO and an adatom, a finer k-mesh than the energies' moved an energy of adsorption by up to 0.01 eV (0.6%), a wider cell (where the site was the same) by 0.04 eV (2.1%), and more held layers by 0.06 eV (3.0%), where the percentages are of those energies' mean size. The clean slab has no moment in rev-vdW-DF2, but r²SCAN+rVV10 has a magnetic state that is 3 meV an atom lower, which isn't used.", "series": ["Thermal ALD on Rh(111) with (CH3)3CNH2, in which the metal's precursor changes", "Thermal ALD on Rh(111) from Rh(CH2CHCH2)(CO)2, in which the co-reactant changes", "Thermal ALD from Rh(CH2CHCH2)(CO)2 and (CH3)3CNH2, in which the film or its face changes"], "conditions": "Rh(CH2CHCH2)(CO)2 at 10 Pa for 2 s, then (CH3)3CNH2 at 100 Pa for 10 s, each followed by 5 s in vacuum.", "method": {"slab": "The slab was cut from the crystal at rev-vdW-DF2's lattice (a = 3.811 Å), and is 6.6 Å thick, with its lowest 50% of atoms held.", "dft": "Plane-wave PAW DFT in our DFT code. Each adsorbed fragment and each step was calculated alone on a slab about 11 to 14 Å wide. Learned potentials proposed poses and paths, and rev-vdW-DF2 gave the structures and the adsorbates' harmonic vibrations. r²SCAN+rVV10, optB88-vdW and RPBE are single points on those. optB88-vdW is close kin to rev-vdW-DF2, so their agreement shows little. RPBE has no dispersion, and can leave a molecule unbound on those structures, which acts as a false barrier to its landing, so its kinetics means little for bulky precursors.", "network": "The steps were listed by rule: the loss of each ligand, the scissions of small fragments, chosen transfers of H and of ligands, and the ways to volatile products. A step outside that list may be faster. A metal complex or silane that any of our cycles doses is taken only in the pose in which it lands, even where a step makes it on the face. Some have a form that is lower by 0.2 to about 2 eV, so such a step can be far too slow. A larger ligand breaks down only by the one or two routes that a rough search with the learned potential PET-MAD found easiest, and takes H in one order. That choice matters: for one Ru precursor, adding other cycles' carbon fragments cut the growth 7 to 600 times, and the precursor's own deposition thousands of times.", "rates": "Harmonic transition-state theory, on the adsorbates' own modes less a saddle's lowest, with those under 50 cm⁻¹ raised to that, and ideal gases with their full entropy. There's no tunnelling, and equivalent paths count once. Diffusion and a molecule's landing in its adsorbed state are assumed to have no barrier. An atom joins or leaves a solid, with no barrier, as a bare adatom. On a flat face a lone one usually lies well above the solid, so the last ligand may leave more easily at a real step or island. A metal atom can also do so with one of the face's O, as at a kink, and in a further run with one halogen. Either can give etching, which may or may not be real. Where DFT's layers of a compound film's own elements, or of Al or Zn, gather into islands, atoms also pass straight between those and the solids, which can speed etching as well as growth, though a step's values are a lone adatom's. Other atoms first have to leave theirs.", "simulation": "Our own mean-field rate equations, with 15 sites a nm² and nothing fitted to measurements, ran from the clean face for up to 100 cycles. Residues can go on building up for thousands, so even a growth that isn't marked as still changing may later fall, or stop. By-products never return, one with a metal, Si or B but no C or H leaves no faster than its vapour pressure in that functional allows (where it isn't also a reactant, and the calculated solids and 100 Pa of O2 can make it up; RPBE's is often many powers of ten above the others', and can give false etching), and the face keeps its structure. In a cycle, residues stay on top and block the face, and a solid that their chemical potentials favour is only noted. The precursor was also run by itself, on the steps that all its cycles on this face share, and once more with its metal's carbides, nitrides, oxides and phosphides free to grow and one atomic layer of the film within reach. Any carbon of its own can also become graphite, with no barrier, in a third such run, and in no other. In those three its own O, and its N except on a nitride, are crowded as its other fragments are. No other solid has a surface of its own, so the model can miss the growth of an oxide that ends a real window. The cycles ended sooner only where they repeated exactly, or were very slow to integrate. Any others are marked as still changing if their deposit varied by over 5% plus 0.005 atoms a nm² in the last 30, unless they swing. A swing's mean can depend on the time steps. Bare foreign adatoms that are under 1e-20 a site name no solid, unless the face also holds islands of them, or bare carbon chains.", "crowding": "A fragment's binding weakens as in DFT's layers of it, or of one with the same two or more atoms other than H, and steeply beyond the densest, which a small cell can make too sharp for a large ligand. Any other, and NH3, is raised by the layer's spreading pressure times its van der Waals footprint, and if it's volatile by at most its binding. Any attraction in DFT's layers is left out, unless single atoms gather into islands. A gas with a calculated vapour pressure counts as volatile above 1e-4 Pa, a sharp switch that can itself start or stop the growth. Only this cycle's own layers lend their curves, so another cycle on this face may crowd the same fragment differently. A molecule that may lie on top of the layer takes almost no room, so one that evaporates slowly can pile up past a layer. A metal complex's saddle is raised as its reactants are, and any other by the mean of its two sides. There are no hydrogen bonds between unlike species, so NH3 and H2O are hindered too much. In 5678 of our rev-vdW-DF2 calculations of a fragment or a saddle in a layer of another, made after this rule was chosen, the mean rise was 0.52 eV, and 0.80 eV by this rule, whose mean error was 0.50 eV (77% of the rises' mean size). 40% of those layers were of O, CO, Cl or F, and 75% on pure metals. A full layer can jam, since a step's products need their whole size in it, which can give a false lack of growth. Growth can be very sensitive to those sizes: making one residue 7% smaller cut one cycle's a hundredfold, and giving fragments that differ only in H their own sizes, in place of one, moved some onsets by over 200 K, in several functionals alike. The model also assumes that H crowds only H, that bare metal atoms crowd only each other, that a co-reactant's own O, N, halogen, Si, B, Al or Zn species crowd only each other (but for O beside a halide or oxide precursor), and that all the rest crowd each other. In DFT's layers those groups do crowd each other. The assumption stands in for a real layer's defects and for reactions on top of it, so the groups' amounts can add up to more than a real face holds. One further run has a single group. Where a layer was calculated in two cells, and its lone fragment binds more strongly in the wider one than in the narrower, that gain is left out, as is any smaller repulsion."}, "checks_against_measurements": ["This model missed our pass mark against published processes (70% of each outcome right, and temperatures within 50 K, better than guessing their median and 75% in order). So did an earlier version, whose cases guided its changes. It ran at its own doses, on flat faces, and is fitted to no case, but wasn't built blind to any. Growth counted, self-limited or not, at any temperature that the paper tried, unless one foreign solid stayed favoured. The figures are rev-vdW-DF2's. Its new cases are too few for a pass. Of 6 processes that grew the metal, it grew it in 3, but all of those are just old cases with one more dose. In 6 that grew an oxide or a nitride, it grew no metal, but nothing else either. For 7 precursors, its temperatures of decomposition were a mean 219 K from the published ones (42% of the absolute temperature; +162 K with its sign), or 120 K (23%; +40 K) if their carbon can become graphite, against 85 K for guessing their median. Many of the published ones are only upper bounds, and one is disputed. On the old cases, which are no test of the changes, it grew the metal in 19 of the 24 that did (RPBE in 4, and rev-vdW-DF2 in 2 if every adsorbate crowds every other), and wrongly in 3 of the 11 that didn't. It was off by 78 K (16%; +58 K) in 18 lowest reported temperatures of growth, against 47 K for guessing, and by 267 K (50%; +255 K) in 8 of decomposition, or 126 K (24%; +37 K) with graphite, against 86 K. Temperatures outside 50 to 650 °C count as those ends, and without graphite 9 of the 15 precursors didn't decompose below 650 °C. Most of the processes that grew the metal burn the ligands of Ru, Rh or Ir, and none confirms the model's growth from a chloride, or of a silicide or an aluminide.", "Against the tabulated enthalpies of 26 whole reactions of 12 precursors (halides, carbonyls and RuO₄), for each molecule of precursor, the mean absolute error was 1.57 eV (47% of the mean size) in rev-vdW-DF2, 1.59 (47%) in r²SCAN+rVV10, 1.94 (57%) in optB88-vdW and 1.76 (52%) in RPBE. Every one was too far uphill in every method, so the methods' spread doesn't show this error. VASP repeated three of them in all but RPBE, and was a further 0.05 to 0.36 eV uphill (2% to 13% of the error). In rev-vdW-DF2, 93 differences between them of over 0.3 eV (5.1 on average) were 15% off, and 95% had the right sign. So rev-vdW-DF2 missed our pass mark (0.5 eV and 15%). For 3 that burn two precursors' ligands, the mean absolute error was 5.53 eV (8.9% of the mean size) in rev-vdW-DF2, 4.46 (7.1%) in r²SCAN+rVV10, 5.67 (9.1%) in optB88-vdW and 4.88 (7.8%) in RPBE. So rev-vdW-DF2 missed our pass mark (the same).", "Against 15 barriers of small molecules on Ru, Rh, Ir and NiAl, derived from measurements (three are those of functionals that match molecular beams, one of them RPBE), the mean absolute error was 0.41 eV (46% of the mean size) in rev-vdW-DF2, 0.50 (55%) in r²SCAN+rVV10, 0.35 (39%) in optB88-vdW and 0.16 (18%) in RPBE. On average rev-vdW-DF2 put the 7 from the gas 0.56 eV (77%) too low, the 5 splittings on the surface 0.29 eV (31%) too low and the 3 recombinations 0.28 eV (22%) too high. In rev-vdW-DF2, 29 differences between them of over 0.2 eV (0.87 on average) were 58% off, and 86% had the right sign. So rev-vdW-DF2 missed our pass mark (0.2 eV and 25%, with differences under 50% off and 85% right in sign). RPBE met it. Trends between faces are barely tested. No measured case had a halogen, a precursor or a large ligand, or was on Mo or a silicide.", "Against 9 binding energies of H, O and small molecules on Ru, Rh and Ir, derived from measurements, the mean absolute error was 0.33 eV (29% of the mean size) in rev-vdW-DF2, 0.49 (43%) in r²SCAN+rVV10, 0.33 (29%) in optB88-vdW and 0.29 (25%) in RPBE. In rev-vdW-DF2, all of them were too strong. RPBE's error is mostly that of NH₃ and two alkanes, which it binds too weakly or not at all. In rev-vdW-DF2, 7 differences between them of over 0.2 eV (0.61 on average) were 25% off, and 100% had the right sign. So rev-vdW-DF2 missed our pass mark (0.2 eV and 25%, with differences under 50% off and 85% right in sign). Trends between faces are barely tested. No measured case had a halogen, a precursor or a large ligand, or was on Mo or a compound."], "this_network": {"fragments": 94, "steps": {"with a saddle": 151}, "layers": 17}, "how_steps_are_given": "Each functional's list is the reaction energy and the barrier (electronic, in eV), and log10 of the rate constant per second at 200, 300 and 400 °C. All are for the bare face, and count from reactants that lie apart, so crowding changes them. A rate is the constant times each reactant's coverage, and a landing's is for one site at its dose's pressure. The bonds and the prefactor are rev-vdW-DF2's, and the prefactor goes with the electronic barrier at 300 °C. The lists of fastest steps rank only scissions, chosen transfers and desorption, and not additions or most other reverse steps, which may be faster.", "cycle": {"simulation": "rev-vdW-DF2's at 225 °C", "outcome": "unlimited growth, with solid C favoured", "its last cycle's balance for each Rh atom, to two figures, without traces but with side reactions, which an endless supply of gas can make huge": "Rh(CH2CHCH2)(CO)2(g) → Rh(s) + 1.5 C2H2(g) + 2 CO(g) + 0.99 H2(g)", "doubt": "For its gases to leave at 225 °C, the model's crowding has to weaken their binding: C2H2's by at least 1.0 eV. On a real face they may stay, or react in another way.", "route": "One closed route along that cycle's net flows, for one unit of Rh. Others run beside it, so its net reaction needn't be the balance. On balance this route takes up no (CH3)3CNH2.", "net": {"reaction": "Rh(CH2CHCH2)(CO)2(g) → Rh(s) + 3/2 C2H2(g) + 2 CO(g) + H2(g)", "electronic energy, and free energy at 200, 300 and 400 °C with each gas at 1 bar, in eV": {"rev-vdW-DF2": [4.58, 1.88, 1.4, 0.92], "r²SCAN+rVV10": [4.89, 2.19, 1.71, 1.23], "optB88-vdW": [4.47, 1.76, 1.28, 0.8], "RPBE": [4.52, 1.82, 1.34, 0.86]}, "agreement": "The functionals agree on the sign at 300 °C, where they differ by up to 0.43 eV, or 30% of its mean size.", "by_other_methods": {"about": "Enthalpy at 298 K, partly from measurement. The gases and the solid's free atoms are in each method, in Gaussians, with rev-vdW-DF2's vibrations. The atoms condense by their elements' measured enthalpies of sublimation (CRC Handbook, 2000), and a compound forms from its elements in rev-vdW-DF2. It has no spin–orbit coupling, whose lowering of a heavy atom would put deposition further downhill. No rate or simulation uses it. Against the tabulated enthalpies of 12 reductions of gaseous halides and oxides by H₂, the mean absolute error was 0.46 eV (20% of the mean size) in ωB97M-V, 0.55 (23%) in ωB97M(2) and 0.35 (15%) in CCSD(T). So ωB97M-V missed our pass mark (0.5 eV and 15%). On the 26 reactions by which the slabs' methods were checked, the mean absolute error was 0.72 eV (21% of the mean size) in ωB97M-V, 0.85 (25%) in ωB97M(2) and 0.32 (9.4%) in CCSD(T). On the 3 that burn ligands, the mean absolute error was 1.68 eV (2.7% of the mean size) in ωB97M-V, 1.68 (2.7%) in ωB97M(2) and 0.32 (2.1%) in CCSD(T) (on the 1 that gave a value). No scored case had Rh or Ir.", "enthalpy_at_25_°C_eV": {"CCSD(T)": 3.33, "ωB97M-V": 3.06, "ωB97M(2)": 3.64}}}, "doses": [{"dose": "Rh(CH2CHCH2)(CO)2", "sum": "Rh(CH2CHCH2)(CO)2(g) → Rh(s) + 3/2 C2H2(g) + 2 CO(g) + H2(g)", "steps": [{"step": "Rh(CH2CHCH2)(CO)2(g) → Rh(CH2CHCH2)(CO)2*", "rev-vdW-DF2": [-3.27, 0.0, 3.8, 3.7, 3.7], "r²SCAN+rVV10": [-3.78, 0.0, 3.8, 3.7, 3.7], "optB88-vdW": [-3.25, 0.0, 3.8, 3.7, 3.7], "RPBE": [-1.63, 0.0, 3.8, 3.7, 3.7]}, {"step": "Rh(CH2CHCH2)(CO)2* → Rh(CH2CHCH2)(CO)* + CO*", "rev-vdW-DF2": [-0.11, 0.25, 10.7, 11.1, 11.5], "r²SCAN+rVV10": [-0.1, 0.24, 10.8, 11.3, 11.6], "optB88-vdW": [-0.07, 0.26, 10.6, 11.1, 11.4], "RPBE": [-0.14, 0.22, 11.1, 11.5, 11.7], "bonds_at_the_saddle": "Rh–C 2.76 Å", "log10_prefactor": 13.4}, {"step": "Rh(CH2CHCH2)(CO)* → Rh(CH2CHCH2)* + CO*", "rev-vdW-DF2": [0.08, 0.19, 10.6, 11.0, 11.2], "r²SCAN+rVV10": [0.12, 0.2, 10.5, 10.9, 11.1], "optB88-vdW": [0.13, 0.2, 10.5, 10.9, 11.1], "RPBE": [0.06, 0.21, 10.4, 10.8, 11.1], "bonds_at_the_saddle": "Rh–O 3.15 Å", "log10_prefactor": 12.6}, {"step": "Rh(CH2CHCH2)* → Rh* + CH2CHCH2*", "rev-vdW-DF2": [0.16, 0.38, 8.5, 9.1, 9.5], "r²SCAN+rVV10": [0.1, 0.34, 9.0, 9.5, 9.8], "optB88-vdW": [0.17, 0.41, 8.1, 8.8, 9.2], "RPBE": [0.56, 0.82, 3.8, 5.2, 6.2], "bonds_at_the_saddle": "Rh–C 2.18 Å", "log10_prefactor": 12.4}, {"step": "CH2CHCH2* → CH2CHCH* + H*", "rev-vdW-DF2": [0.06, 0.53, 8.2, 9.0, 9.5], "r²SCAN+rVV10": [0.0, 0.5, 8.6, 9.3, 9.8], "optB88-vdW": [0.17, 0.66, 6.9, 7.9, 8.6], "RPBE": [0.19, 0.68, 6.7, 7.7, 8.4], "bonds_at_the_saddle": "C–H 1.60 Å", "log10_prefactor": 13.7}, {"step": "CH2CHCH* → CH2CHC* + H*", "rev-vdW-DF2": [-0.22, 0.32, 10.7, 11.1, 11.4], "r²SCAN+rVV10": [-0.28, 0.3, 10.9, 11.3, 11.5], "optB88-vdW": [-0.15, 0.4, 9.9, 10.4, 10.8], "RPBE": [-0.17, 0.38, 10.1, 10.6, 11.0], "bonds_at_the_saddle": "C–H 1.57 Å", "log10_prefactor": 13.9}, {"step": "CH2CHC* → CHCHC* + H*", "rev-vdW-DF2": [0.02, 0.55, 8.4, 9.2, 9.8], "r²SCAN+rVV10": [-0.09, 0.49, 9.1, 9.8, 10.3], "optB88-vdW": [0.13, 0.66, 7.2, 8.2, 9.0], "RPBE": [0.15, 0.68, 7.0, 8.1, 8.9], "bonds_at_the_saddle": "C–H 1.58 Å", "log10_prefactor": 14.1}, {"step": "CHCHC* → CHC* + CH*", "rev-vdW-DF2": [-0.07, 1.14, 2.0, 4.1, 5.5], "r²SCAN+rVV10": [-0.16, 1.19, 1.5, 3.6, 5.1], "optB88-vdW": [0.0, 1.17, 1.7, 3.8, 5.2], "RPBE": [-0.01, 1.18, 1.6, 3.7, 5.2], "bonds_at_the_saddle": "C–C 2.00 Å", "log10_prefactor": 14.1}, {"step": "CHC* + H* → C2H2*", "rev-vdW-DF2": [-0.27, 0.7, 6.0, 7.3, 8.3], "r²SCAN+rVV10": [-0.17, 0.75, 5.4, 6.8, 7.8], "optB88-vdW": [-0.4, 0.7, 6.0, 7.3, 8.3], "RPBE": [-0.39, 0.7, 6.0, 7.3, 8.2], "bonds_at_the_saddle": "C–H 1.61 Å", "log10_prefactor": 13.5}, {"step": "CO* → CO(g)", "times": "2", "rev-vdW-DF2": [2.1, 2.1, -5.7, -1.9, 0.7], "r²SCAN+rVV10": [2.3, 2.3, -7.8, -3.7, -0.8], "optB88-vdW": [2.0, 2.0, -4.6, -1.0, 1.5], "RPBE": [1.58, 1.58, -0.2, 2.7, 4.6], "log10_prefactor": 16.6}, {"step": "2 CH* → C2H2*", "times": "1/2", "rev-vdW-DF2": [0.46, 1.14, 0.6, 2.8, 4.3], "r²SCAN+rVV10": [0.57, 1.21, -0.1, 2.1, 3.7], "optB88-vdW": [0.4, 1.13, 0.7, 2.9, 4.4], "RPBE": [0.4, 1.13, 0.8, 2.9, 4.4], "bonds_at_the_saddle": "C–C 2.31 Å", "log10_prefactor": 12.8}, {"step": "C2H2* → C2H2(g)", "times": "3/2", "rev-vdW-DF2": [2.86, 2.86, -13.0, -7.8, -4.2], "r²SCAN+rVV10": [3.15, 3.15, -16.1, -10.4, -6.4], "optB88-vdW": [2.71, 2.71, -11.5, -6.6, -3.1], "RPBE": [2.1, 2.1, -5.0, -1.2, 1.5], "log10_prefactor": 17.3}, {"step": "2 H* → H2*, with no saddle by assumption", "note": "Many starts of H2* fell apart as they relaxed on the learned potential PET-MAD, so the simulation lets it split and rejoin with no saddle, beside any path that has one. DFT didn't test that.", "reaction_energy_eV": {"rev-vdW-DF2": 0.57, "r²SCAN+rVV10": 0.62, "optB88-vdW": 0.53, "RPBE": 0.53}}, {"step": "H2* → H2(g)", "rev-vdW-DF2": [0.47, 0.47, 9.4, 10.2, 10.7], "r²SCAN+rVV10": [0.65, 0.65, 7.4, 8.6, 9.3], "optB88-vdW": [0.39, 0.39, 10.3, 10.9, 11.3], "RPBE": [0.22, 0.22, 12.0, 12.3, 12.6], "log10_prefactor": 14.3}, {"step": "Rh* → Rh(s)", "reaction_energy_eV": {"rev-vdW-DF2": -1.55, "r²SCAN+rVV10": -1.62, "optB88-vdW": -1.47, "RPBE": -1.36}}]}]}, "competing_reactions": {"fastest_steps_of_each_reactant_and_ligand": {"Rh(CH2CHCH2)(CO)2*": [{"step": "Rh(CH2CHCH2)(CO)2* → Rh(CH2CHCH2)(CO)* + CO*", "values": "as above"}, {"step": "Rh(CH2CHCH2)(CO)2* → Rh(CO)2* + CH2CHCH2*", "note": "Its top is the highest of several saddles.", "rev-vdW-DF2": [-0.18, 0.53, 7.6, 8.4, 9.0], "r²SCAN+rVV10": [-0.3, 0.5, 7.9, 8.7, 9.2], "optB88-vdW": [-0.08, 0.61, 6.8, 7.8, 8.4], "RPBE": [0.23, 0.93, 3.4, 4.9, 6.0], "bonds_at_the_saddle": "Rh–C 2.20 Å", "log10_prefactor": 13.1}, {"step": "Rh(CH2CHCH2)(CO)2* → Rh(CH2CHCH)(CO)2* + H*", "rev-vdW-DF2": [-0.18, 0.69, 6.8, 7.7, 8.4], "r²SCAN+rVV10": [-0.32, 0.57, 8.0, 8.7, 9.3], "optB88-vdW": [-0.02, 0.89, 4.6, 5.9, 6.8], "RPBE": [0.27, 1.21, 1.2, 3.1, 4.5], "bonds_at_the_saddle": "C–H 1.56 Å", "log10_prefactor": 13.8}, {"step": "Rh(CH2CHCH2)(CO)2* → Rh(CH2CHCH2)(CO)2(g)", "rev-vdW-DF2": [3.27, 3.27, -15.7, -9.8, -5.7], "r²SCAN+rVV10": [3.78, 3.78, -21.2, -14.3, -9.5], "optB88-vdW": [3.25, 3.25, -15.5, -9.7, -5.5], "RPBE": [1.63, 1.63, 1.7, 4.6, 6.6], "log10_prefactor": 18.9}], "(CH3)3CNH2*": [{"step": "(CH3)3CNH2* → CH3C(CH2)(CH3)NH2* + H*", "rev-vdW-DF2": [-0.02, 0.64, 6.9, 7.9, 8.6], "r²SCAN+rVV10": [-0.12, 0.6, 7.3, 8.2, 8.9], "optB88-vdW": [0.07, 0.75, 5.7, 6.9, 7.7], "RPBE": [0.28, 0.92, 4.0, 5.5, 6.5], "bonds_at_the_saddle": "C–H 1.52 Å", "log10_prefactor": 13.5}, {"step": "(CH3)3CNH2* → (CH3)3CNH2(g)", "rev-vdW-DF2": [1.44, 1.44, 2.5, 5.0, 6.7], "r²SCAN+rVV10": [1.67, 1.67, 0.0, 3.0, 5.0], "optB88-vdW": [1.51, 1.51, 1.7, 4.4, 6.2], "RPBE": [0.32, 0.32, 13.0, 13.1, 13.1], "log10_prefactor": 17.6}], "CH2CHCH2*": [{"step": "CH2CHCH2* → CH2CHCH* + H*", "values": "as above"}], "CO*": [{"step": "CO* → CO(g)", "values": "as above"}, {"step": "CO* → C* + O*", "rev-vdW-DF2": [0.96, 2.8, -16.9, -11.8, -8.2], "r²SCAN+rVV10": [0.79, 2.83, -17.2, -12.1, -8.4], "optB88-vdW": [1.0, 2.84, -17.4, -12.2, -8.5], "RPBE": [1.24, 3.04, -19.5, -13.9, -10.0], "bonds_at_the_saddle": "C–O 1.86 Å", "log10_prefactor": 12.8}]}, "the_precursor_alone": {"about": "One dose and purge of the precursor on the clean face at 400 °C, in rev-vdW-DF2's simulation.", "gases_given_off_less_taken_up_per_nm2": {"CO(g)": 610, "C2H2(g)": 450, "H2(g)": 310, "Rh(CH2CHCH2)(CO)2(g)": -300, "CH3CHCH2(g)": 0.23}, "left_on_each_nm2": {"CCHC*": 3.6, "C2*": 0.52, "C*": 0.12}, "one_of_its_routes": "Rh(CH2CHCH2)(CO)2(g) → Rh(s) + 3/2 C2H2(g) + 2 CO(g) + H2(g)", "steps": [{"step": "Rh(CH2CHCH2)(CO)2(g) → Rh(CH2CHCH2)(CO)2*", "values": "as above"}, {"step": "Rh(CH2CHCH2)(CO)2* → Rh(CH2CHCH2)(CO)* + CO*", "values": "as above"}, {"step": "Rh(CH2CHCH2)(CO)* → Rh(CH2CHCH2)* + CO*", "values": "as above"}, {"step": "Rh(CH2CHCH2)* → Rh* + CH2CHCH2*", "values": "as above"}, {"step": "CH2CHCH2* → CH2CHCH* + H*", "values": "as above"}, {"step": "CH2CHCH* → CH2CHC* + H*", "values": "as above"}, {"step": "CH2CHC* → CHCHC* + H*", "values": "as above"}, {"step": "CHCHC* → CCHC* + H*", "rev-vdW-DF2": [0.23, 0.75, 6.4, 7.6, 8.4], "r²SCAN+rVV10": [0.19, 0.75, 6.4, 7.6, 8.4], "optB88-vdW": [0.32, 0.84, 5.5, 6.8, 7.8], "RPBE": [0.29, 0.81, 5.8, 7.1, 8.0], "bonds_at_the_saddle": "C–H 1.63 Å", "log10_prefactor": 14.2}, {"step": "CCHC* → CHC* + C*", "rev-vdW-DF2": [-0.02, 1.13, 2.1, 4.2, 5.6], "r²SCAN+rVV10": [-0.18, 1.13, 2.2, 4.2, 5.6], "optB88-vdW": [0.04, 1.13, 2.2, 4.2, 5.6], "RPBE": [0.07, 1.18, 1.6, 3.7, 5.2], "bonds_at_the_saddle": "C–C 2.15 Å", "log10_prefactor": 14.1}, {"step": "CHC* + H* → C2H2*", "values": "as above"}, {"step": "CO* → CO(g)", "times": "2", "values": "as above"}, {"step": "C* + H* → CH*", "rev-vdW-DF2": [-0.28, 0.74, 5.5, 6.9, 7.8], "r²SCAN+rVV10": [-0.17, 0.82, 4.7, 6.2, 7.3], "optB88-vdW": [-0.35, 0.74, 5.5, 6.9, 7.9], "RPBE": [-0.37, 0.73, 5.6, 7.0, 8.0], "bonds_at_the_saddle": "C–H 1.61 Å", "log10_prefactor": 13.4}, {"step": "2 CH* → C2H2*", "times": "1/2", "values": "as above"}, {"step": "C2H2* → C2H2(g)", "times": "3/2", "values": "as above"}, {"step": "2 H* → H2*, with no saddle by assumption", "values": "as above"}, {"step": "H2* → H2(g)", "values": "as above"}, {"step": "Rh* → Rh(s)", "values": "as above"}]}, "by_thermodynamics": {"about": "Each reactant's most favourable overall reaction by itself or with the film, whatever its rate, among the calculated solids and this network's gases, by rev-vdW-DF2's free energy at 300 °C.", "Rh(CH2CHCH2)(CO)2": {"reaction": "Rh(CH2CHCH2)(CO)2(g) → Rh(s) + 11/4 C(s) + CO2(g) + 5/4 CH4(g)", "electronic energy, and free energy at 200, 300 and 400 °C with each gas at 1 bar, in eV": {"rev-vdW-DF2": [-2.98, -3.39, -3.47, -3.55], "r²SCAN+rVV10": [-3.1, -3.51, -3.59, -3.67], "optB88-vdW": [-2.92, -3.33, -3.41, -3.49], "RPBE": [-2.18, -2.58, -2.67, -2.74]}, "agreement": "The functionals agree on the sign at 300 °C, where they differ by up to 0.92 eV, or 28% of its mean size."}, "(CH3)3CNH2": {"reaction": "(CH3)3CNH2(g) → 5/4 C(s) + 1/2 N2(g) + 11/4 CH4(g)", "electronic energy, and free energy at 200, 300 and 400 °C with each gas at 1 bar, in eV": {"rev-vdW-DF2": [-0.53, -2.19, -2.48, -2.77], "r²SCAN+rVV10": [-0.49, -2.15, -2.44, -2.73], "optB88-vdW": [-0.62, -2.29, -2.58, -2.87], "RPBE": [-0.92, -2.58, -2.88, -3.17]}, "agreement": "The functionals agree on the sign at 300 °C, where they differ by up to 0.44 eV, or 17% of its mean size."}}, "decomposition_in_the_gas": {"method": "Single points in Gaussian bases in our DFT code, on PBE0-D3(BJ) structures, for the single steps that a search with the learned potential OrbMol-v2 found likeliest. Saddles have transition-state theory's rates, and bonds that break without one a ceiling, from rejoining at every collision. The rates are for 10 Pa of the vapour in 100 Pa of N2, and are forward ones alone, so less is lost where the products rejoin. Surfaces, chains and routes of several steps aren't counted, and can be far faster. Against 5 measured rates of silanes' and aluminium alkyls' eliminations at high pressure, the rates were off by a mean factor of 18.1 in ωB97M-V, 19.8 in PBE0-D3(BJ) and 86.0 in r²SCAN-D4. As free-energy barriers, in ωB97M-V, 8 differences between them of over 0.2 eV (0.68 on average) were 29% off, and 100% had the right sign. So ωB97M-V missed our pass mark (tenfold, with differences under 50% off and 85% right in sign). No transition metal's rate was checked, nor the slowing at low pressure. These rates aren't in the simulation.", "Rh(CH2CHCH2)(CO)2": {"fastest_at_400_°C": "Rh(CH2CHCH2)(CO)2 → Rh(CH2CHCH2)(CO) + CO", "log10 of a ceiling on the calculated channels' forward rate per second at 200, 300 and 400 °C": {"ωB97M-V": [-1.3, 1.8, 3.7], "PBE0-D3(BJ)": [-3.8, 0.0, 2.5], "r²SCAN-D4": [-5.3, -1.3, 1.5], "ωB97M(2)": [-3.3, 0.4, 2.8], "CCSD(T)": [-2.2, 1.2, 3.3]}}, "(CH3)3CNH2": {"fastest_at_400_°C": "(CH3)3CNH2 → CH3C(CH3)NH2 + CH3", "log10 of a ceiling on the calculated channels' forward rate per second at 200, 300 and 400 °C": {"ωB97M-V": [-17.9, -11.6, -7.0], "PBE0-D3(BJ)": [-16.1, -9.9, -5.6], "r²SCAN-D4": [-13.8, -7.9, -3.9], "ωB97M(2)": [-18.6, -12.3, -7.6], "CCSD(T)": [-18.3, -11.8, -7.1]}}}}, "simulated_growth": {"about": "Simulated every 25 °C. Growth is the metal's atoms a nm² in the last cycle, and counts from 0.15. It's unlimited, as in chemical vapour deposition, if it's over 30 or if a dose of the precursor by itself still deposits over a quarter as much after 200 to 1,900 s of it, on the shared steps, which lack any traps or routes that this cycle's add. That deposit may then still be changing, by tenfold or more. What one reactant deposits otherwise is named at about that share, and etching is a net loss of the metal. Such rates assume an endless supply of gas. Self-limited growth needn't be saturated, since the cycle may clear the residues that stop a reactant by itself. A window is where growth is self-limited, the metal's share of the deposit is within 9 at.% of the film's, the precursor doesn't go on depositing with its residues, and no foreign solid is named. One is named only if it's favoured at the end of every dose (in unlimited growth, of the precursor's), among the elements and the incomplete set of compounds, nearly all binary, that were calculated. The face also has to hold over one atom a nm² of each of its foreign elements, even if only in whole ligands, so a solid may be favoured within a window too. Of several, the one that gains most for each of its atoms is named, though another may be more stable. All four functionals put every checked deposition from a halide, a carbonyl or RuO4 too far uphill, by about half of its enthalpy's mean size, so a lack of growth, or etching, may be false even where they agree.", "doubt": "The precursor's carbon has no sink in the model's main runs, so any that stays shuts the face, and limits the growth by assumption. A lack of deposition by the precursor alone, or a window's upper end, is therefore no sign that it's stable. In the other limit, if its carbon can also become graphite with no barrier, which may be too easy, the precursor alone first goes on depositing at 200 °C in rev-vdW-DF2. Only bare C atoms and chains become graphite, so any other fragments can jam the face, and delay that by over 100 K.", "rev-vdW-DF2": {"outcomes": {"50 to 200 °C": "no growth of Rh, with solid C favoured", "225 to 650 °C": "unlimited growth, with solid C favoured"}, "°C": [100, 150, 200, 250, 300, 350, 400], "Rh in a cycle": [0, 0.0071, 0.051, 1.1, 11, 57, 260], "Rh from the precursor alone, with no sink for its carbon": [0, 0, 0.053, 1.2, 13, 77, 300], "Rh from the precursor alone, if its residues can form solids, and its carbon graphite, with no barrier": [0, 0, 4.1, 6.1, 40, 430, 3400], "still_changing_in_the_last_cycle": "325 °C", "C left in broken ligands by its first dose": [7.2, 12, 12, 12, 12, 12, 12], "at_200_°C_where_the_cycles_give_no_growth": {"left_on_each_nm2": {"CCHC*": 4.0}, "most_limiting_step": "CCHC* → CHC* + C*, in the dose and purge of Rh(CH2CHCH2)(CO)2. Its barrier on the bare face is 1.13 eV. Made ten times faster both ways, it raises the growth a few cycles later from 0.051 to 0.12, the most of 13 tried that pile up no residue. Over the last 20 of 200 more cycles the mean growth is 0.12 with that haste, and 0.051 without."}}, "r²SCAN+rVV10": {"outcomes": {"50 to 200 °C": "no growth of Rh, with solid C favoured", "225 to 650 °C": "unlimited growth, with solid C favoured"}, "°C": [100, 150, 200, 250, 300, 350, 400], "Rh in a cycle": [0.006, 0, 0.074, 0.53, 4.7, 20, 120], "Rh from the precursor alone, with no sink for its carbon": [0.009, 0, 0.043, 0.53, 6.2, 46, 220], "Rh from the precursor alone, if its residues can form solids, and its carbon graphite, with no barrier": [0.009, 0, 0.085, 5.0, 18, 170, 1400], "still_changing_in_the_last_cycle": "300 to 325 °C", "C left in broken ligands by its first dose": [7.1, 7.9, 12, 12, 12, 12, 12], "at_200_°C_where_the_cycles_give_no_growth": {"left_on_each_nm2": {"CCHC*": 4.0, "CH3C*": 0.09}, "most_limiting_step": "C2H2* → C2H2(g), in the dose and purge of (CH3)3CNH2. Its barrier on the bare face is 3.15 eV. Made ten times faster both ways, it raises the growth a few cycles later from 0.074 to 0.12, the most of 11 tried that pile up no residue. Over the last 20 of 200 more cycles the mean growth is 0.12 with that haste, and 0.073 without."}}, "optB88-vdW": {"outcomes": {"50 to 175 °C": "no growth of Rh, with solid C favoured", "200 to 650 °C": "unlimited growth, with solid C favoured"}, "°C": [100, 150, 200, 250, 300, 350, 400], "Rh in a cycle": [0, 0.024, 0.18, 4.4, 48, 420, 2000], "Rh from the precursor alone, with no sink for its carbon": [0, 0.0088, 0.18, 4.6, 69, 610, 3100], "Rh from the precursor alone, if its residues can form solids, and its carbon graphite, with no barrier": [0, 0.0099, 4.2, 9.3, 90, 940, 6900], "C left in broken ligands by its first dose": [7.5, 12, 12, 12, 12, 12, 12], "at_175_°C_where_the_cycles_give_no_growth": {"left_on_each_nm2": {"CCHC*": 4.0}, "most_limiting_step": "CHCHC* → CHC* + CH*, in the dose and purge of Rh(CH2CHCH2)(CO)2. Its barrier on the bare face is 1.17 eV. Made ten times faster both ways, it raises the growth a few cycles later from 0.049 to 0.2, the most of 12 tried that pile up no residue. Over the last 20 of 200 more cycles the mean growth is 0.2 with that haste, and 0.049 without."}}, "RPBE": {"outcomes": {"50 to 175 °C": "no growth of Rh, with solid C favoured", "200 to 650 °C": "unlimited growth, with solid C favoured"}, "°C": [100, 150, 200, 250, 300, 350, 400], "Rh in a cycle": [0, 0.024, 0.59, 8.1, 51, 170, 350], "Rh from the precursor alone, with no sink for its carbon": [0, 0.015, 0.54, 9.2, 64, 180, 360], "Rh from the precursor alone, if its residues can form solids, and its carbon graphite, with no barrier": [0, 0.043, 4.3, 22, 390, 9000, 140000], "still_changing_in_the_last_cycle": "275 °C", "C left in broken ligands by its first dose": [8.1, 10, 10, 9.8, 8.8, 7.5, 6.5], "at_175_°C_where_the_cycles_give_no_growth": {"left_on_each_nm2": {"CCHC*": 3.6}, "most_limiting_step": "CCHC* → CHC* + C*, in the dose and purge of Rh(CH2CHCH2)(CO)2. Its barrier on the bare face is 1.18 eV. Made ten times faster both ways, it raises the growth a few cycles later from 0.12 to 0.41, the most of 16 tried that pile up no residue. Over the last 20 of 200 more cycles the mean growth is 0.41 with that haste, and 0.12 without."}}, "rev-vdW-DF2, if every adsorbate crowds every other": {"50 to 175 °C": "no growth of Rh, with solid C favoured", "200 to 650 °C": "unlimited growth, with solid C favoured"}}, "one_simulated_cycle": {"about": "Cycle 100 of rev-vdW-DF2's simulation at 225 °C, on each nm². Only the largest amounts are given.", "doses": [{"dose": "Rh(CH2CHCH2)(CO)2", "gases_given_off_less_taken_up": {"CO(g)": 0.5, "C2H2(g)": 0.37, "Rh(CH2CHCH2)(CO)2(g)": -0.25, "H2(g)": 0.25}, "left_after_its_purge": {"CCHC*": 4.0}}, {"dose": "(CH3)3CNH2", "gases_given_off_less_taken_up": {}, "left_after_its_purge": {"CCHC*": 4.0}}]}, "simulated_window_up_to_400_°C": {"rev-vdW-DF2": "none", "r²SCAN+rVV10": "none", "optB88-vdW": "none", "RPBE": "none", "agreement": "No functional has one.", "rev-vdW-DF2, if every adsorbate crowds every other": "none"}}